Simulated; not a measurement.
{"formula": "Ba8RhAs3Br4", "space_group": "R-3m", "property": "refractive index and optical absorption", "method": {"name": "r²SCAN+rVV10 by independent particles, moved to HSE06's gap, without excitons, local fields, phonons or spin–orbit coupling", "program": "dft", "known_error": "In our tests on 54 crystals with direct gaps over 1.2 eV, it missed the refractive index measured below the gap by 3% on average, while Abbe numbers were about a quarter too high, and absorption near the edge was often only half the measured."}, "notes": ["The onsets share the error of HSE06's gap. In our tests on 13 compounds of Ru, Rh or Os without moments, to which it gave under 2.3 eV, HSE06's gap was always wider than the measured one, by 0.35 eV on average.", "The remaining notes are on the crystal's structure and ground state.", "In our tests on compounds of Rh, Ir, Pd, Pt or Au with oxygen or a halogen, the gap in r²SCAN+rVV10 was typically 30 to 50% narrower than HSE06's, which may itself be too wide."], "caution": "Some of these results are doubtful; see the notes after them.", "structure": {"cell": {"a": 9.37, "c": 23.418}, "sites": [["Ba", "6c", 0, 0, 0.2593], ["Ba", "18h", 0.162, 0.838, 0.0714], ["Rh", "3a", 0, 0, 0], ["As", "9e", 0.5, 0, 0], ["Br", "3b", 0, 0, 0.5], ["Br", "9d", 0.5, 0, 0.5]], "relaxed_in": "r²SCAN+rVV10", "starting_structure": "a calculated one from the Alexandria database"}, "values": {"refractive_index_at_long_wavelengths": 2.54, "electronic_permittivity": 6.45, "refractive_index_at_589_nm": 3.47, "refractive_index_at_589_nm_by_polarisation": {"across c": 3.59, "along c": 3.21}, "birefringence_at_long_wavelengths": 0.087, "birefringence_at_589_nm": 0.379, "abbe_number": null, "onset_of_direct_absorption_at_1_per_μm_eV": 2.06, "onset_above_band_gap_eV": 0.16, "onset_of_direct_absorption_at_10_per_μm_eV": 2.18, "direct_absorption_at_589_nm_per_μm": 2.1, "efficiency_of_an_ideal_solar_cell_0.5_μm_thick_by_direct_absorption_percent": 19.7}, "ground_state": {"method": "r²SCAN+rVV10", "program": "dft", "energy_above_hull_meV_per_atom": 0, "magnetic_order": "none"}, "notes_on_the_results": {"notes": ["Every transition is moved up by 0.33 eV, which makes the least direct gap 2.01 eV, as in HSE06. The band gap in HSE06 is 1.90 eV, and without phonons nothing is absorbed between the two. The calculated cell is nearly 4 copies of a smaller one, whose bands it folds together, so the least direct gap here may be an indirect gap of that smaller cell.", "The transition across r²SCAN+rVV10's least direct gap, at Γ in this cell's folded zone, is weak: its Kane energy 2|p|²/m is 0.16 eV, as a mean over polarisations (0.24 across c and 0.00 along c). Several states lie at each end, and the Kane energy is summed over those at one end. The first transition at that point whose mean Kane energy is 1 eV or more lies 0.58 eV higher.", "Some polarisation reaches 1 per μm at 2.05 eV, and at 2.14 eV all of them do, a spread of 0.09 eV. By axis, it is first reached at 2.05 eV across c and 2.14 eV along c.", "Up to 9 eV, the mean ε₂, smoothed by 0.1 eV, has peaks of 10 at 2.7 eV and 5.4 at 6.5 eV.", "Light of 589 nm lies above the direct gap, so the index there is the real part of a complex one, which we haven't tested and which can change fast with the wavelength. The mean index rises by 0.4475 from 656 to 486 nm, for an Abbe number of 5.6, which doesn't count, since the crystal absorbs at or near those wavelengths.", "Sunlight (AM1.5G) offers 17.0 mA/cm² above the band gap of 1.90 eV, of which a film 500 nm thick on a mirror, with no reflection at its front, absorbs 13.4 by direct transitions. With only the radiative loss of a perfect absorber with that gap, a film's efficiency would be 19.7%."]}, "run_times": {"this_property": ["HSE06 single point with band energies (16 atoms, 16 k-points, bands at 2 k-points): 21 s on 16 vCPUs (AMD EPYC).", "r²SCAN+rVV10 single point with independent-particle optics (16 atoms, 3×3×3 k-mesh, 230 bands, k·p interpolation between the k-points): 2.5 min on 4 vCPUs (Intel Xeon).", "r²SCAN+rVV10 single point with independent-particle optics (16 atoms, 3×3×3 k-mesh, 1 k-point for the optics, 79 empty bands): 81 s on 4 vCPUs (Intel Xeon).", "Together these used 21 vCPU-minutes."]}}